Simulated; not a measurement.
{"series": "Guests making the same hops into vacancies of amorphous Ni₆₀Nb₄₀: hop 3, between sites of Ni", "what_changes": "the guest", "about": "These values are gathered from the members' own records, and the series may have further members that aren't given here. A pair of members is compared in the methods that have both. The methods disagree on it if two put it in opposite orders, each by more than any stated margin, and it's otherwise too close to tell if one is within that margin. Signs are counted likewise. A percentage is null where the mean size is within the margin. Agreement between methods doesn't show that they're right.", "quantities": [{"quantity": "the energy of putting the guest on that site, against both elements, in eV", "methods_and_checks": ["Plane-wave PAW DFT, on paths that a learned potential proposed, in cells of 100 to 120 atoms that learned potentials quenched. The other methods are single points on them, and PBEsol's and RPBE's are scaled to their own volumes. This missed its check. In 14 cases in glasses of metals alone, changes between guests in the main method's mean activation over the host's own atom were set against those in measured activation energies of diffusion (Hahn et al., 1987; Dörner and Mehrer, 1991; Sharma et al., 1994; Faupel et al., 2003). They were off by a mean of 0.28 eV, or 99% of their measured size, and 3 of the 6 over 0.3 eV had the right sign. No barrier, binding, substitution energy or vacancy's energy was checked by itself. Sites differ, and one guest's barriers in one host scatter by a median 60% of their mean."], "members": [{"member": "Li", "r²SCAN": 1.13, "PBEsol": 1.17, "RPBE": 1.03}, {"member": "Be", "r²SCAN": -0.05, "PBEsol": 0.03, "RPBE": -0.01}, {"member": "B", "r²SCAN": -0.11, "PBEsol": -0.08, "RPBE": 0.02}, {"member": "Na", "r²SCAN": 3.15, "PBEsol": 3.34, "RPBE": 3.11}, {"member": "Mg", "r²SCAN": 1.29, "PBEsol": 1.39, "RPBE": 1.21}, {"member": "Al", "r²SCAN": -0.33, "PBEsol": -0.18, "RPBE": -0.27}, {"member": "Si", "r²SCAN": -1.05, "PBEsol": -1.09, "RPBE": -0.92}, {"member": "P", "r²SCAN": -1.53, "PBEsol": -1.56, "RPBE": -1.25}, {"member": "K", "r²SCAN": 5.53, "PBEsol": 5.53, "RPBE": 5.47}, {"member": "Ti", "r²SCAN": 0.43, "PBEsol": 0.48, "RPBE": 0.44}, {"member": "V", "r²SCAN": 0.63, "PBEsol": 0.7, "RPBE": 0.63}, {"member": "Cr"}, {"member": "Mn"}, {"member": "Fe"}, {"member": "Co"}, {"member": "Cu", "r²SCAN": 0.54, "PBEsol": 0.59, "RPBE": 0.57}, {"member": "Zn", "r²SCAN": 0.34, "PBEsol": 0.43, "RPBE": 0.43}, {"member": "Ga", "r²SCAN": -0.25, "PBEsol": -0.17, "RPBE": -0.1}, {"member": "Ge", "r²SCAN": -0.39, "PBEsol": -0.43, "RPBE": -0.27}, {"member": "Y", "r²SCAN": 1.79, "PBEsol": 1.7, "RPBE": 1.53}, {"member": "Zr", "r²SCAN": 1.04, "PBEsol": 1.05, "RPBE": 0.93}, {"member": "Nb", "r²SCAN": 1.08, "PBEsol": 1.14, "RPBE": 1.01}, {"member": "Mo", "r²SCAN": 1.12, "PBEsol": 1.14, "RPBE": 1.03}, {"member": "Ru", "r²SCAN": 0.04, "PBEsol": 0.23, "RPBE": 0.09}, {"member": "Rh", "r²SCAN": -0.37, "PBEsol": -0.21, "RPBE": -0.3}, {"member": "Ag", "r²SCAN": 1.54, "PBEsol": 1.48, "RPBE": 1.48}, {"member": "In", "r²SCAN": 1.08, "PBEsol": 1.21, "RPBE": 1.23}, {"member": "Sn", "r²SCAN": 0.65, "PBEsol": 0.76, "RPBE": 0.73}, {"member": "Sb", "r²SCAN": 0.52, "PBEsol": 0.55, "RPBE": 0.6}, {"member": "La", "r²SCAN": 2.55, "PBEsol": 2.38, "RPBE": 2.25}, {"member": "Hf", "r²SCAN": 0.93, "PBEsol": 0.97, "RPBE": 0.87}, {"member": "Ta", "r²SCAN": 1.03, "PBEsol": 1.09, "RPBE": 0.97}, {"member": "W", "r²SCAN": 1.35, "PBEsol": 1.34, "RPBE": 1.24}, {"member": "Re", "r²SCAN": 0.66, "PBEsol": 0.8, "RPBE": 0.67}, {"member": "Ir", "r²SCAN": -0.6, "PBEsol": -0.36, "RPBE": -0.5}, {"member": "Pt", "r²SCAN": -0.69, "PBEsol": -0.51, "RPBE": -0.59}, {"member": "Au", "r²SCAN": 0.58, "PBEsol": 0.61, "RPBE": 0.59}, {"member": "Bi", "r²SCAN": 1.95, "PBEsol": 1.92, "RPBE": 1.94}]}, {"quantity": "the guest's binding to the vacancy, positive where they attract, in eV", "methods_and_checks": ["Plane-wave PAW DFT, on paths that a learned potential proposed, in cells of 100 to 120 atoms that learned potentials quenched. The other methods are single points on them, and PBEsol's and RPBE's are scaled to their own volumes. This missed its check. In 14 cases in glasses of metals alone, changes between guests in the main method's mean activation over the host's own atom were set against those in measured activation energies of diffusion (Hahn et al., 1987; Dörner and Mehrer, 1991; Sharma et al., 1994; Faupel et al., 2003). They were off by a mean of 0.28 eV, or 99% of their measured size, and 3 of the 6 over 0.3 eV had the right sign. No barrier, binding, substitution energy or vacancy's energy was checked by itself. Sites differ, and one guest's barriers in one host scatter by a median 60% of their mean."], "members": [{"member": "Li", "note": "The guest's places with and without the vacancy are 2.4 Å apart, so the difference between two sites would count as binding."}, {"member": "Be", "note": "Its record lists a doubt.", "r²SCAN": -0.23, "PBEsol": -0.21, "RPBE": -0.24}, {"member": "B", "note": "Its record lists a doubt.", "r²SCAN": -0.15, "PBEsol": -0.16, "RPBE": -0.17}, {"member": "Na", "note": "The guest's places with and without the vacancy are 2.6 Å apart, so the difference between two sites would count as binding."}, {"member": "Mg", "note": "The guest's places with and without the vacancy are 2.4 Å apart, so the difference between two sites would count as binding."}, {"member": "Al", "note": "The pair falls from its start with hardly any barrier, so that is no resting place."}, {"member": "Si", "r²SCAN": 0.05, "PBEsol": 0.05, "RPBE": 0.02}, {"member": "P", "note": "Its record lists a doubt.", "r²SCAN": 0.27, "PBEsol": 0.24, "RPBE": 0.23}, {"member": "K", "note": "The guest's places with and without the vacancy are 1.9 Å apart, so the difference between two sites would count as binding."}, {"member": "Ti", "note": "The guest's places with and without the vacancy are 2.5 Å apart, so the difference between two sites would count as binding."}, {"member": "V", "note": "The guest's places with and without the vacancy are 2.4 Å apart, so the difference between two sites would count as binding."}, {"member": "Cr"}, {"member": "Mn"}, {"member": "Fe"}, {"member": "Co"}, {"member": "Cu", "r²SCAN": 0.02, "PBEsol": 0.02, "RPBE": 0.02}, {"member": "Zn", "r²SCAN": 0.07, "PBEsol": 0.07, "RPBE": 0.06}, {"member": "Ga", "r²SCAN": 0.13, "PBEsol": 0.13, "RPBE": 0.11}, {"member": "Ge", "r²SCAN": 0.24, "PBEsol": 0.23, "RPBE": 0.2}, {"member": "Y", "note": "The guest's places with and without the vacancy are 2.5 Å apart, so the difference between two sites would count as binding."}, {"member": "Zr", "note": "The guest's places with and without the vacancy are 2.7 Å apart, so the difference between two sites would count as binding."}, {"member": "Nb", "note": "The guest's places with and without the vacancy are 2.5 Å apart, so the difference between two sites would count as binding."}, {"member": "Mo", "note": "The guest's places with and without the vacancy are 2.4 Å apart, so the difference between two sites would count as binding."}, {"member": "Ru", "r²SCAN": 0.26, "PBEsol": 0.23, "RPBE": 0.21}, {"member": "Rh", "r²SCAN": 0.25, "PBEsol": 0.22, "RPBE": 0.21}, {"member": "Ag", "r²SCAN": 0.26, "PBEsol": 0.24, "RPBE": 0.24}, {"member": "In", "note": "The pair falls from its start with hardly any barrier, so that is no resting place."}, {"member": "Sn", "note": "The pair falls from its start with hardly any barrier, so that is no resting place."}, {"member": "Sb", "r²SCAN": 0.55, "PBEsol": 0.53, "RPBE": 0.49}, {"member": "La", "note": "The guest's places with and without the vacancy are 2.1 Å apart, so the difference between two sites would count as binding."}, {"member": "Hf", "note": "The guest's places with and without the vacancy are 2.6 Å apart, so the difference between two sites would count as binding."}, {"member": "Ta", "note": "The pair falls from its start with hardly any barrier, so that is no resting place."}, {"member": "W", "note": "The pair falls from its start with hardly any barrier, so that is no resting place."}, {"member": "Re", "r²SCAN": 0.2, "PBEsol": 0.18, "RPBE": 0.15}, {"member": "Ir", "r²SCAN": 0.29, "PBEsol": 0.25, "RPBE": 0.24}, {"member": "Pt", "r²SCAN": 0.31, "PBEsol": 0.27, "RPBE": 0.25}, {"member": "Au", "r²SCAN": 0.35, "PBEsol": 0.32, "RPBE": 0.3}, {"member": "Bi", "note": "The pair falls from its start with hardly any barrier, so that is no resting place."}]}, {"quantity": "the hop's barrier, in eV", "methods_and_checks": ["Plane-wave PAW DFT, on paths that a learned potential proposed, in cells of 100 to 120 atoms that learned potentials quenched. The other methods are single points on them, and PBEsol's and RPBE's are scaled to their own volumes. This missed its check. In 14 cases in glasses of metals alone, changes between guests in the main method's mean activation over the host's own atom were set against those in measured activation energies of diffusion (Hahn et al., 1987; Dörner and Mehrer, 1991; Sharma et al., 1994; Faupel et al., 2003). They were off by a mean of 0.28 eV, or 99% of their measured size, and 3 of the 6 over 0.3 eV had the right sign. No barrier, binding, substitution energy or vacancy's energy was checked by itself. Sites differ, and one guest's barriers in one host scatter by a median 60% of their mean."], "members": [{"member": "Li", "note": "From both sites the guest relaxed to within 1 Å of one place, so it makes no hop between them."}, {"member": "Be", "note": "Its record lists a doubt.", "r²SCAN": 0.2, "PBEsol": 0.2, "RPBE": 0.19}, {"member": "B", "note": "Its record lists a doubt.", "r²SCAN": 0.26, "PBEsol": 0.29, "RPBE": 0.21}, {"member": "Na", "note": "From both sites the guest relaxed to within 1 Å of one place, so it makes no hop between them."}, {"member": "Mg", "note": "From both sites the guest relaxed to within 1 Å of one place, so it makes no hop between them."}, {"member": "Al", "note": "The guest hardly rests at its start, as its path rises by under 0.05 eV, on the band or in the single points."}, {"member": "Si", "r²SCAN": 0.23, "PBEsol": 0.19, "RPBE": 0.18}, {"member": "P", "note": "Its record lists a doubt.", "r²SCAN": 0.33, "PBEsol": 0.3, "RPBE": 0.27}, {"member": "K", "note": "From both sites the guest relaxed to within 1 Å of one place, so it makes no hop between them."}, {"member": "Ti", "note": "From both sites the guest relaxed to within 1 Å of one place, so it makes no hop between them."}, {"member": "V", "note": "From both sites the guest relaxed to within 1 Å of one place, so it makes no hop between them."}, {"member": "Cr"}, {"member": "Mn"}, {"member": "Fe"}, {"member": "Co"}, {"member": "Ni", "r²SCAN": 0.36, "PBEsol": 0.36, "RPBE": 0.3}, {"member": "Cu", "r²SCAN": 0.24, "PBEsol": 0.24, "RPBE": 0.19}, {"member": "Zn", "r²SCAN": 0.11, "PBEsol": 0.12, "RPBE": 0.08}, {"member": "Ga", "r²SCAN": 0.1, "PBEsol": 0.08, "RPBE": 0.06}, {"member": "Ge", "r²SCAN": 0.15, "PBEsol": 0.11, "RPBE": 0.08}, {"member": "Y", "note": "From both sites the guest relaxed to within 1 Å of one place, so it makes no hop between them."}, {"member": "Zr", "note": "From both sites the guest relaxed to within 1 Å of one place, so it makes no hop between them."}, {"member": "Nb", "note": "From both sites the guest relaxed to within 1 Å of one place, so it makes no hop between them."}, {"member": "Mo", "note": "From both sites the guest relaxed to within 1 Å of one place, so it makes no hop between them."}, {"member": "Ru", "r²SCAN": 0.28, "PBEsol": 0.26, "RPBE": 0.26}, {"member": "Rh", "r²SCAN": 0.35, "PBEsol": 0.33, "RPBE": 0.3}, {"member": "Ag", "r²SCAN": 0.09, "PBEsol": 0.11, "RPBE": 0.06}, {"member": "In", "note": "The guest hardly rests at its start, as its path rises by under 0.05 eV, on the band or in the single points."}, {"member": "Sn", "note": "The guest hardly rests at its start, as its path rises by under 0.05 eV, on the band or in the single points."}, {"member": "Sb", "r²SCAN": 0.11, "PBEsol": 0.05, "RPBE": 0.04}, {"member": "La", "note": "From both sites the guest relaxed to within 1 Å of one place, so it makes no hop between them."}, {"member": "Hf", "note": "From both sites the guest relaxed to within 1 Å of one place, so it makes no hop between them."}, {"member": "Ta", "note": "The guest hardly rests at its start, as its path rises by under 0.05 eV, on the band or in the single points."}, {"member": "W", "note": "The guest hardly rests at its start, as its path rises by under 0.05 eV, on the band or in the single points."}, {"member": "Re", "r²SCAN": 0.18, "PBEsol": 0.17, "RPBE": 0.18}, {"member": "Ir", "r²SCAN": 0.52, "PBEsol": 0.48, "RPBE": 0.46}, {"member": "Pt", "r²SCAN": 0.46, "PBEsol": 0.43, "RPBE": 0.4}, {"member": "Au", "r²SCAN": 0.29, "PBEsol": 0.28, "RPBE": 0.22}, {"member": "Bi", "note": "The guest hardly rests at its start, as its path rises by under 0.05 eV, on the band or in the single points."}]}, {"quantity": "the energy of forming the vacancy beside the guest and making the hop, over that for the host's own atom, in eV", "methods_and_checks": ["Plane-wave PAW DFT, on paths that a learned potential proposed, in cells of 100 to 120 atoms that learned potentials quenched. The other methods are single points on them, and PBEsol's and RPBE's are scaled to their own volumes. This missed its check. In 14 cases in glasses of metals alone, changes between guests in the main method's mean activation over the host's own atom were set against those in measured activation energies of diffusion (Hahn et al., 1987; Dörner and Mehrer, 1991; Sharma et al., 1994; Faupel et al., 2003). They were off by a mean of 0.28 eV, or 99% of their measured size, and 3 of the 6 over 0.3 eV had the right sign. No barrier, binding, substitution energy or vacancy's energy was checked by itself. Sites differ, and one guest's barriers in one host scatter by a median 60% of their mean."], "members": [{"member": "Li", "note": "From both sites the guest relaxed to within 1 Å of one place, so it makes no hop between them."}, {"member": "Be", "note": "Its record lists a doubt.", "r²SCAN": 0.07, "PBEsol": 0.06, "RPBE": 0.12}, {"member": "B", "note": "Its record lists a doubt.", "r²SCAN": 0.05, "PBEsol": 0.09, "RPBE": 0.09}, {"member": "Na", "note": "From both sites the guest relaxed to within 1 Å of one place, so it makes no hop between them."}, {"member": "Mg", "note": "From both sites the guest relaxed to within 1 Å of one place, so it makes no hop between them."}, {"member": "Al", "note": "The guest hardly rests at its start, as its path rises by under 0.05 eV, on the band or in the single points."}, {"member": "Si", "r²SCAN": -0.19, "PBEsol": -0.22, "RPBE": -0.14}, {"member": "P", "note": "Its record lists a doubt.", "r²SCAN": -0.3, "PBEsol": -0.3, "RPBE": -0.26}, {"member": "K", "note": "From both sites the guest relaxed to within 1 Å of one place, so it makes no hop between them."}, {"member": "Ti", "note": "From both sites the guest relaxed to within 1 Å of one place, so it makes no hop between them."}, {"member": "V", "note": "From both sites the guest relaxed to within 1 Å of one place, so it makes no hop between them."}, {"member": "Cr"}, {"member": "Mn"}, {"member": "Fe"}, {"member": "Co"}, {"member": "Cu", "r²SCAN": -0.14, "PBEsol": -0.13, "RPBE": -0.13}, {"member": "Zn", "r²SCAN": -0.32, "PBEsol": -0.31, "RPBE": -0.28}, {"member": "Ga", "r²SCAN": -0.39, "PBEsol": -0.4, "RPBE": -0.35}, {"member": "Ge", "r²SCAN": -0.46, "PBEsol": -0.48, "RPBE": -0.42}, {"member": "Y", "note": "From both sites the guest relaxed to within 1 Å of one place, so it makes no hop between them."}, {"member": "Zr", "note": "From both sites the guest relaxed to within 1 Å of one place, so it makes no hop between them."}, {"member": "Nb", "note": "From both sites the guest relaxed to within 1 Å of one place, so it makes no hop between them."}, {"member": "Mo", "note": "From both sites the guest relaxed to within 1 Å of one place, so it makes no hop between them."}, {"member": "Ru", "r²SCAN": -0.34, "PBEsol": -0.32, "RPBE": -0.24}, {"member": "Rh", "r²SCAN": -0.27, "PBEsol": -0.25, "RPBE": -0.2}, {"member": "Ag", "r²SCAN": -0.53, "PBEsol": -0.48, "RPBE": -0.47}, {"member": "In", "note": "The guest hardly rests at its start, as its path rises by under 0.05 eV, on the band or in the single points."}, {"member": "Sn", "note": "The guest hardly rests at its start, as its path rises by under 0.05 eV, on the band or in the single points."}, {"member": "Sb", "r²SCAN": -0.81, "PBEsol": -0.83, "RPBE": -0.74}, {"member": "La", "note": "From both sites the guest relaxed to within 1 Å of one place, so it makes no hop between them."}, {"member": "Hf", "note": "From both sites the guest relaxed to within 1 Å of one place, so it makes no hop between them."}, {"member": "Ta", "note": "The guest hardly rests at its start, as its path rises by under 0.05 eV, on the band or in the single points."}, {"member": "W", "note": "The guest hardly rests at its start, as its path rises by under 0.05 eV, on the band or in the single points."}, {"member": "Re", "r²SCAN": -0.38, "PBEsol": -0.37, "RPBE": -0.27}, {"member": "Ir", "r²SCAN": -0.13, "PBEsol": -0.13, "RPBE": -0.07}, {"member": "Pt", "r²SCAN": -0.21, "PBEsol": -0.19, "RPBE": -0.16}, {"member": "Au", "r²SCAN": -0.42, "PBEsol": -0.39, "RPBE": -0.38}, {"member": "Bi", "note": "The guest hardly rests at its start, as its path rises by under 0.05 eV, on the band or in the single points."}]}]}